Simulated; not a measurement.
{"formula": "K2Zr(NH2)6", "space_group": "R-3c", "property": "spin–orbit splittings at the band edges", "method": {"name": "r²SCAN with spin–orbit coupling", "program": "dft", "known_error": "In our tests on 11 semiconductors with no atom heavier than tellurium, r²SCAN's split-off energies were typically 5% under the measured ones (in Carrier and Wei, arXiv:cond-mat/0403409), while its gaps are usually too narrow, and its spin splittings have had only one test against measurement (Sakano et al., arXiv:1205.3005)."}, "notes": ["The bands, and so the gap, were made self-consistent with spin–orbit coupling, with no atom moved.", "The crystal has an inversion, which with time reversal keeps every level twofold, so no band's spins are split.", "The remaining notes are on the crystal's structure and ground state.", "The gap in r²SCAN is typically 20 to 30% too narrow, by our tests."], "structure": {"cell": {"a": 6.521, "c": 32.473}, "sites": [["K", "12c", 0, 0, 0.1312], ["Zr", "6a", 0, 0, 0.25], ["N", "36f", 0.0198, 0.4677, 0.377], ["H", "36f", 0.0155, 0.2142, 0.0504], ["H", "36f", 0.0214, 0.4538, 0.6461]], "relaxed_in": "r²SCAN", "starting_structure": "a calculated one from the Materials Project"}, "values": {"r²SCAN_gap_without_the_coupling_eV": 3.75, "r²SCAN_gap_with_the_coupling_eV": 3.75, "valence_top_at": "Γ", "conduction_bottom_at": "Γ", "valence_spin_splitting_meV": 0, "valence_spin_splitting_coefficient_α_eV_Å": 0, "conduction_spin_splitting_meV": 0, "conduction_spin_splitting_coefficient_α_eV_Å": 0}, "ground_state": {"method": "r²SCAN", "program": "dft", "energy_above_hull_meV_per_atom": 0, "magnetic_order": "none"}, "notes_on_the_results": {"notes": ["Without the coupling, the conduction edge at Γ has three levels within 184 meV. With it, the second pair of levels there lies 164 meV higher than the first, and the third 184 meV higher. The closest fit to one threefold level has a split-off energy of under 1 meV. That doesn't count as a value, since unrelated levels can fit so small an energy by chance.", "Without the coupling, the valence edge isn't a threefold level that lies clear of the other bands, so it gets no split-off energy."]}, "run_times": {"this_property": ["r²SCAN+SOC single point with band energies (42 atoms, 36 k-points, with a search for the band edges over many further k-points): 16 s on 16 vCPUs (AMD EPYC)."]}}